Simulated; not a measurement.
{"formula": "K3Bi2NpTe6", "space_group": "C2/m", "property": "magnetic ordering temperature, exchange couplings and magnons", "method": {"name": "r²SCAN+rVV10 fit to collinear orders' energies, with a classical Monte Carlo", "program": "The DFT code and UppASD 6.0.2", "known_error": "Our tests had too few crystals with such spins to give its error."}, "notes": ["These values belong to the calculated collinear order, which may well not be the real one, and another order would have others.", "The couplings are from the energies of collinear orders, with the relaxed crystal held. 10 runs were made, in cells of up to 24 atoms. The k-meshes have 12 to 18 points.", "The Curie–Weiss temperature is much rougher than an ordering temperature, and can have the wrong sign where couplings compete.", "With the same couplings, quantum spins S would have mean-field and Curie–Weiss temperatures (S + 1)/S times as large as these classical ones.", "The remaining notes are on the crystal's structure and ground state.", "A partly filled 5f shell has several states in r²SCAN, and a calculation can end in one that is up to 0.1 eV per atom above the lowest, with another gap and another ranking of the magnetic orders.", "The ground state's moments on neptunium are the spins alone, without the orbital moments that spin–orbit coupling brings. The real moments on neptunium, and their order, may be quite different, or they may vanish.", "The ground state's band edges weren't searched for again with spin–orbit coupling, so its gap with that may be too wide. The ground state's two gaps alone don't show whether spin–orbit coupling has inverted the bands.", "With moments on an open 5f shell, the gap in r²SCAN+rVV10 was typically one to two thirds of HSE06's in our tests, both without spin–orbit coupling, which may narrow them.", "With spin–orbit coupling a gap in r²SCAN+rVV10 is usually too narrow, unless the bands are inverted, so it needn't be nearer the real one than the gap without.", "r²SCAN+rVV10 can choose the wrong magnetic order, or give one to a crystal that really has none."], "caution": "Some of these results are doubtful; see the notes after them.", "structure": {"cell": {"a": 7.882, "b": 13.651, "c": 8.569, "beta": 107.86}, "sites": [["K", "2a", 0, 0, 0], ["K", "4g", 0, 0.3331, 0], ["Bi", "4h", 0, 0.1667, 0.5], ["Np", "2d", 0, 0.5, 0.5], ["Te", "4i", 0.2366, 0, 0.7163], ["Te", "8j", 0.2398, 0.3322, 0.716]], "relaxed_in": "r²SCAN+rVV10", "starting_structure": "a calculated one from the Alexandria database"}, "values": {"neel_temperature_K": null}, "ground_state": {"method": "r²SCAN+rVV10", "program": "dft", "energy_above_hull_meV_per_atom": 0, "magnetic_order": "antiferromagnetic"}, "notes_on_the_results": {"notes": ["Because of the f moments of Np, none of the figures below is given as a value.", "They are fitted to E = −Σ J e·e over pairs of unit vectors, so a positive J favours parallel spins. There are 3 couplings, out to 8.6 Å, which take in those of longer bonds. Of the couplings, 1 is too small to tell from none, and taken as none. The fit misses the energies by 0.01 meV per spin, where those energies span 0.54 meV per spin. The spins are Np 4.0 μB, by the orders' net moments. Spin–orbit coupling is left out, and the functional describes the f moments of Np badly, so what follows may be far from the truth.", "The chief couplings in meV, each with the first atom's number of such neighbours and how their spins lie: Np–Np −0.13 (4 at 7.88 Å, half opposed), −0.12 (2 at 7.88 Å, opposed).", "All of one atom's couplings add up to: Np +0.24 meV. In such a sum each counts as positive where it favours this order. In the model, parallel spins lie 0.51 meV per spin above this order, with the structure held.", "Cooled in UppASD, the model ends in a spiral or canted state, 0.07 meV per spin below this order. That gain is 36.7% of the cooled state's energy. In that state the Np–Np pairs at 7.88 Å that are parallel in this order have a mean cosine of −0.50, and the Np–Np pairs at 7.88 Å that are opposed in this order have a mean cosine of −0.50.", "In a classical Monte Carlo (UppASD) the cooled state orders at 0.45 K, against 1.5 K in mean field. That state isn't the collinear order that was calculated. In one direction its order has next to no stiffness, since its layers or chains are hardly coupled or since couplings cancel, and a lone layer or chain of such spins never quite orders. So the Monte Carlo's figure is only an estimate: the temperature at which the order spreads across the finite sample that was simulated, or across one of its layers. Whether and where the real crystal orders would depend on its anisotropy and on quantum fluctuations, which are left out. The Curie–Weiss temperature is −3.0 K for these classical spins.", "The remaining notes are on the crystal's structure and ground state.", "The spins lie 7.9 Å or more apart and hardly couple, so they would be paramagnetic at all but the lowest temperatures."]}, "run_times": {"this_property": ["r²SCAN+rVV10 single point, 10 runs (24 atoms, spin-polarised): from 63 s (12 k-points) to 3.1 min (18 k-points) on 16 vCPUs (Intel Xeon), summing to 18 min.", "UppASD, classical Heisenberg Monte Carlo temperature scan with the model's ground state (2 spins and 6 couplings per cell, supercells of some thousands of spins): 87 s on 16 vCPUs (AMD EPYC).", "Together these used 5.2 vCPU-hours."]}}